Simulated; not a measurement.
{"formula": "In15Bi4Sb", "space_group": "P4/mmm", "property": "Bader charges", "method": {"name": "r²SCAN+rVV10, with Bader's analysis of the density", "program": "our DFT code", "known_error": "In our tests on over 100 crystals, our DFT code's and VASP's mean charges of an element differed by 0.01 e in the median, and by about 0.3 e at most, in perchlorates, where our DFT code's match a calculation with all the electrons."}, "notes": ["Sites are numbered by element in the order of the structure's list, and are given only where an element's atoms differ by 0.05 e or more.", "A Bader charge is not an oxidation state: in a salt it's usually smaller, and in an alloy it also counts how the atoms share the space.", "Our own script averages the atoms' charges, and gives any maximum of the density on a bond between two like atoms of a non-metal or metalloid to those atoms.", "Electrons between the atoms, as in an electride, count as an atom's unless the density has a maximum there.", "The values leave out spin–orbit coupling."], "caution": "The crystal's structure or ground state is in some doubt; see the notes after the results.", "values": {"mean_charges_e": {"In": 0.11, "Bi": -0.29, "Sb": -0.52}, "charges_of_unlike_sites_e": {"In1": 0.18, "In2": 0.08, "In3": 0.13, "In4": 0.13, "In5": 0.12, "In6": 0.08}, "mean_basin_volumes_Å3": {"In": 25.9, "Bi": 32.1, "Sb": 31.5}}, "structure": {"cell": {"a": 4.657, "c": 25.312}, "sites": [["In", "1a", 0, 0, 0], ["In", "2e", 0, 0.5, 0.5], ["In", "2g", 0, 0, 0.1977], ["In", "2g", 0, 0, 0.3991], ["In", "4i", 0, 0.5, 0.0968], ["In", "4i", 0, 0.5, 0.2987], ["Bi", "2h", 0.5, 0.5, 0.1983], ["Bi", "2h", 0.5, 0.5, 0.3994], ["Sb", "1c", 0.5, 0.5, 0]], "relaxed_in": "r²SCAN+rVV10", "starting_structure": "a calculated one from the Alexandria database"}, "ground_state": {"method": "r²SCAN+rVV10", "program": "our DFT code", "energy_above_hull_meV_per_atom": 77, "magnetic_order": "none"}, "notes_on_the_results": {"notes": ["The remaining notes are on the crystal's structure and ground state.", "Started from a learned potential's guess instead, DFT relaxes the crystal into another form, with space group P4/mmm and 27.34 Å³ per atom, which is 6 meV per atom lower, and which the energy above the hull doesn't count."]}, "run_times": {"this_property": ["Our DFT code, r²SCAN+rVV10 single point with Bader charges (20 atoms, 392 k-points): 33 s on 16 vCPUs (Intel Xeon)."]}}